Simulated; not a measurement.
{"material": "amorphous Si₉₅H₅ at 2.381 g/cm³", "nominal_atomic_percent": {"H": 5.0, "Si": 95.0}, "how_its_cells_were_made": "Learned potentials (NEPs) cooled 6 melts of about 104 atoms (starting temperature 1900 to 2200 K) at 4.2 to 280 K/ps, at the stated density. Of several coolings of each, the amorphous one of lowest energy was annealed by the learned potential PET-MAD. The amorphous ones were 5 from NEP89 and 1 from the NEP fitted to PBEsol. VASP, in r²SCAN+rVV10 without spin, then relaxed each glass's atoms at 0 K. Springs hindered gas molecules from forming while it was hot. The density is an input. So fast a quench leaves far more dangling bonds than a real film has, and the composition may really crystallise or unmix.", "cell": "Number 5 of 6. One cell's values scatter about the glass's.", "atoms_in_the_cell": {"H": 6, "Si": 99}, "structure": {"method": "A learned potential's quench, last relaxed in r²SCAN+rVV10 by our DFT code.", "cubic_cell_side_angstrom": 12.479, "positions_angstrom": {"H": [[5.76, 8.12, 11.02], [3.22, 8.65, 10.84], [4.13, 7.55, 8.78], [6.92, 6.93, 0.25], [6.06, 5.98, 7.12], [5.52, 6.64, 10.33]], "Si": [[9.38, 7.7, 2.54], [8.41, 7.27, 6.63], [10.44, 6.42, 5.89], [3.45, 4.5, 0.45], [3.87, 11.76, 10.76], [1.17, 7.49, 0.48], [4.17, 4.03, 5.26], [12.06, 5.19, 8.99], [1.58, 12.09, 10.57], [10.44, 10.12, 4.4], [5.55, 7.86, 1.72], [0.36, 10.94, 2.83], [10.56, 4.1, 5.78], [3.83, 10.94, 1.82], [5.62, 1.42, 3.57], [7.01, 1.77, 5.54], [8.08, 3.01, 10.6], [0.26, 1.21, 5.24], [0.03, 10.58, 11.52], [2.03, 4.45, 6.03], [2.9, 5.4, 10.8], [10.41, 8.4, 0.62], [10.9, 1.58, 8.59], [2.4, 7.01, 2.31], [9.07, 11.38, 2.94], [4.11, 1.84, 8.2], [6.37, 4.14, 11.61], [10.94, 4.53, 1.15], [3.69, 8.83, 2.77], [7.8, 5.78, 12.39], [2.27, 0.79, 4.2], [6.25, 4.8, 8.02], [5.12, 5.25, 10.01], [5.25, 8.46, 8.42], [12.32, 6.79, 7.23], [0.55, 1.45, 7.56], [10.89, 12.1, 12.27], [0.14, 4.47, 2.83], [10.07, 10.2, 8.17], [11.69, 0.48, 1.92], [7.06, 10.57, 3.62], [6.89, 12.33, 0.08], [9.87, 12.37, 7.34], [8.7, 6.4, 10.26], [11.61, 6.44, 0.08], [8.88, 11.3, 0.61], [5.3, 8.71, 6.14], [12.02, 8.97, 7.97], [1.7, 10.2, 4.82], [7.76, 4.1, 3.17], [3.49, 11.64, 5.23], [4.47, 5.84, 2.04], [2.13, 3.1, 7.96], [5.13, 10.85, 12.42], [1.66, 6.71, 5.75], [1.07, 1.68, 1.04], [7.02, 0.93, 10.5], [7.26, 8.32, 3.18], [1.34, 3.9, 9.97], [10.44, 3.78, 8.04], [3.21, 8.44, 5.06], [1.55, 11.98, 8.23], [0.05, 8.64, 10.14], [3.74, 12.12, 7.47], [5.71, 5.18, 3.95], [8.38, 2.41, 1.56], [11.06, 1.49, 10.95], [4.88, 10.74, 8.93], [2.04, 12.32, 2.04], [0.58, 6.66, 3.66], [8.55, 9.32, 11.94], [9.01, 5.54, 1.92], [8.97, 2.79, 4.69], [9.69, 1.16, 3.07], [9.03, 9.46, 6.21], [8.39, 9.86, 9.65], [6.65, 7.09, 5.06], [7.56, 12.39, 6.87], [0.11, 3.47, 4.9], [7.02, 11.66, 9.02], [8.41, 4.51, 8.9], [5.52, 3.01, 6.82], [6.26, 1.59, 1.38], [6.96, 10.4, 5.88], [4.8, 2.69, 12.43], [9.79, 2.97, 12.23], [2.08, 3.52, 2.0], [3.56, 2.58, 3.63], [11.07, 7.84, 4.1], [7.54, 7.86, 8.81], [0.49, 10.61, 6.72], [6.23, 8.84, 12.23], [11.06, 6.76, 10.37], [2.11, 7.65, 10.87], [0.87, 1.84, 11.18], [0.03, 9.46, 1.05], [4.74, 1.44, 10.44], [11.34, 11.88, 5.63], [5.08, 11.68, 3.57]]}}, "density": {"method": "It's an input.", "g_per_cm3": 2.38}, "pressure": {"method": "The static pressure at that density, in r²SCAN+rVV10 by our DFT code.", "known_error": "It was within 1.5 GPa of VASP's in 19 films. It depends on the quench, and isn't a prediction of a deposited film's stress.", "gpa": 4.2}, "thermal_conductivity": {"method": "Calculated by the harmonic theory of Allen and Feldman, in r²SCAN+rVV10 without spin, by our plane-wave PAW DFT code. That relaxed the cell's atoms again at its volume, to 0.003 eV/Å, and found its force constants by perturbation theory, at 500 eV and the k-point (¼, ¼, ¼). They were interpolated to 4×4×4 wavevectors, with the long-ranged forces of the Born charges. A mode's diffusivity sums its couplings to the others by the heat flux, and we gave that sum's delta function a Gaussian's standard deviation of 1.2 meV, which is four spacings of the lower half of the modes. The modes have Bose–Einstein statistics, and the structure is frozen at every temperature. Anharmonicity, the long free paths of sound waves, any electrons' heat and a film's interfaces are left out.", "known_error": "It failed its check, and can read far too low. For 17 films of silicon nitride, silicon and carbon at room temperature, it gave a median 0.7 of the measured value, and 0.4 to 1.0 for eight in ten. It told them apart no better than one constant does. Hydrogenated silicon came out at a third of the measured value, and a bulk diamond-like carbon at under a tenth. Three carbon films read 0.8 to 1.5 at room temperature, and 0.4 to 0.9 at 100 K.", "cautions": ["Some of these results are doubtful; see the notes after them."], "at_300_k_w_per_m_k": 0.781, "along_x_y_and_z_at_300_k_w_per_m_k": [0.81, 0.772, 0.761], "by_temperature_w_per_m_k": {"100 K": 0.463, "150 K": 0.611, "200 K": 0.697, "250 K": 0.749, "300 K": 0.781, "400 K": 0.817, "500 K": 0.836, "600 K": 0.846}, "notes_on_the_results": {"cautions": ["In this cell, halving or doubling the Gaussian changes the value at 300 K by 14%.", "In this cell, halving or doubling the Gaussian changes the value at 100 K by 21%."]}}, "dielectric_response": {"method": "Perturbation theory in r²SCAN+rVV10 by our DFT code, on a shifted 2×2×2 mesh, with the ions' part from the harmonic modes at Γ. One soft mode can dominate that part in a cell.", "known_error": "These weren't checked against measurements, and defect levels in a quenched cell's gap can inflate them. In 16 cells the electronic constant was a median 7% above that of a method in VASP, and the static one 11%.", "electronic_dielectric_constant": 15.8, "static_dielectric_constant": 16.3, "mean_born_charges_e": {"H": -0.68, "Si": 0.04}}, "run_times": ["r²SCAN+rVV10 relaxation, perturbation theory with a field and Allen–Feldman sums in our DFT code (105 atoms): 1,768 s on 16 vCPUs (AMD EPYC)."]}